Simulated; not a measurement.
{"formula": "Nd2Cu2O5", "space_group": "Pbam", "property": "magnetic ground state among collinear orders", "method": {"name": "r²SCAN", "program": "our DFT code", "known_error": "On insulators without a U in our tests, it told rightly whether a magnet has a net moment or is an antiferromagnet in 124 of 135, missed measured ordered moments by 0.4 μB on average, and gave an order to 9 of 22 that really have none. Its competing phases and elements may have used any of our builds. Put on one zero, their energies agreed within 0.13 meV per atom in nine of ten, but about one magnetic run in fifty ended in another state."}, "notes": ["The moments are spins alone, and a site's is that within a sphere whose radius is about 0.4 of its atom's shortest bond.", "A label such as O3 counts that element's sites, in the structure's order.", "Nd is calculated as trivalent, with its 4f electrons held in the core, so their moment and levels are left out. Its PAW file is pslibrary's, regenerated with an added f projector that was set by agreement with VASP."], "caution": "Some of these results are doubtful; see the notes after them.", "values": {"magnetic_order_without_4f_moments": "antiferromagnetic", "kind_of_order_is_decided_in_this_method": true, "net_moment_without_4f_moments_μB_per_formula_unit": 0.0, "site_moments_without_4f_moments_μB": {"Cu": [0.52, -0.52], "O3": [0.09, -0.09]}, "list_of_orders": [{"order": "the ground state's order (spins opposed in all of the Cu–Cu pairs at 2.88 Å, all at 3.77 Å, all at 3.99 Å and none at 4.22 Å)", "energy_meV_per_magnetic_atom": -97}, {"order": "spins opposed in none of the Cu–Cu pairs at 2.88 Å, all at 3.77 Å, all at 3.99 Å and half at 4.22 Å", "energy_meV_per_magnetic_atom": -89}, {"order": "spins opposed in all of the Cu–Cu pairs at 2.88 Å, all at 3.77 Å, all at 3.99 Å and all at 4.22 Å", "energy_meV_per_magnetic_atom": -83}, {"order": "spins opposed in none of the Cu–Cu pairs at 2.88 Å, all at 3.77 Å, none at 3.99 Å and none at 4.22 Å", "energy_meV_per_magnetic_atom": -49}, {"order": "parallel spins (0.3 μB on Cu)", "energy_meV_per_magnetic_atom": 0}]}, "structure": {"cell": {"a": 5.667, "b": 10.08, "c": 3.769}, "sites": [["Nd", "4g", 0.1504, 0.1491, 0], ["Cu", "4h", 0.1902, 0.4053, 0.5], ["O", "2b", 0, 0, 0.5], ["O", "4g", 0.2231, 0.3998, 0], ["O", "4h", 0.0857, 0.7067, 0.5]], "relaxed_in": "r²SCAN", "starting_structure": "a calculated one from the Materials Project"}, "ground_state": {"method": "r²SCAN", "program": "our DFT code", "energy_above_hull_meV_per_atom": 31}, "notes_on_the_results": {"notes": ["By their coarse meshes of k-points, the list's energies can be several meV off.", "Another structure of this formula, one from Alexandria in space group C2/m, lies 5 meV per atom below the crystal.", "Spins are opposed in all of the Cu–Cu pairs at 2.88 Å and in all at 3.77 Å. The pairs that O bridges at over 140° are Cu–O–Cu at 3.77 Å (168°) and 4.00 Å (180°), all opposed; and Cu–O–Cu at 4.22 Å (158°), all parallel.", "This is the lowest state found from 15 collinear starts. The list's distances and energies, per Cu, are from rougher runs with fewer k-points, on the structure relaxed from parallel spins. With the two compared states relaxed and with the full k-points, this state lies 98 meV per Cu below parallel spins. The list leaves out further states, from −43 up. In the list, the state at 0 is a metal.", "Without a U, the gap in r²SCAN of a compound with moments on an open d shell can be several times too narrow."]}}